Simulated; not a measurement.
{"material": "Ge/Ge₀.₈₇₅Sn₀.₁₂₅ on Ge(110)", "family": "junctions of silicon, germanium and tin", "design": {"substrate": "Ge", "face": "110", "first": "Ge", "second": "Ge0.875Sn0.125"}, "junction": "Ge/Ge₀.₈₇₅Sn₀.₁₂₅ on Ge(110)", "substrate": "Ge", "face": "110", "method": "VASP. Each layer is strained to the substrate's lattice and relaxed in r²SCAN+rVV10. Its band edges are HSE06's, plus the shift that spin–orbit coupling gives the valence edge in r²SCAN. A superlattice of the two, relaxed in r²SCAN, lines them up. An alloy's conduction edge is the centre of its lowest unfolded valley. Its valence edge comes from the centre of its cell's three top levels, split again by the standard three-band formula, with its parents' calculated splitting under this strain and the cell's own strength of spin–orbit coupling.", "check_against_measurements": {"summary": "Against 19 measured junctions on (001), the barrier for holes missed by 0.10 eV on average, which passed narrowly. Most were measured by only one laboratory each, 17 have pure silicon as one side, and only three differ in tin, by up to 10%. The four barriers for electrons all join silicon to alloys with at most 35% germanium, so those in germanium-rich or tin alloys are unchecked, as are junctions of germanium with its tin alloys, the (110) face and the gaps.", "properties": {"barrier for holes": {"bar": "met", "least_change_taken_as_resolved": "0.2 eV"}, "barrier for electrons": {"bar": "missed, with only four measured junctions against the six needed, though those were 0.05 eV off on average", "least_change_taken_as_resolved": "0.2 eV"}}}, "limits": "The atoms are at rest and the interfaces abrupt. Each layer is taken as coherent and uniform, whether or not it could be grown so. This method's gaps are mostly too small, by up to about 0.3 eV in cubic III–V compounds, 0.5 in cubic II–VI ones and 0.9 in ZnO, so it can close a narrow gap that is really open. Against the centre of the top levels in cells of 256 atoms, in r²SCAN without spin–orbit coupling, an alloy's valence edge was mostly within 0.04 eV, but up to 0.12 too low in alloys of very unlike anions, whose highest, partly localised level lay up to 0.18 above it. The small cell also mixes the valleys, so the conduction edge can lie 0.3 eV above the cell's lowest level, and is then uncertain by about 0.1.", "definition": "A barrier is the step in energy that a carrier meets in passing from the first layer into the second, as the mean of the superlattice's two interfaces. For electrons it is the second layer's conduction edge less the first's, and for holes the first layer's valence edge less the second's.", "barriers_eV": {"HSE06": {"electrons": -0.185, "holes": -0.258}, "HSE06 with spin–orbit coupling": {"electrons": -0.185, "holes": -0.266}}, "alignment_as_calculated": "of type I, with both carriers in the second layer, though its smaller barrier is near enough to zero for the method's error to change the type", "first_layer": {"material": "Ge", "cell": "four atoms", "unstrained_a_by_Vegards_law_A": 5.65, "mean_strain_in_plane_percent": 0.0, "strain_along_growth_axis_percent": -0.0, "mean_tensile_stress_in_plane_GPa": -0.1, "mean_bond_lengths_A": {"Ge–Ge": 2.447}, "band_gap_eV": {"HSE06": 0.812, "HSE06 with spin–orbit coupling": 0.716}, "HSE06_valleys_above_conduction_edge_eV": {"L": [-0.0, -0.0, 0.0, 0.0], "Γ": [0.09], "Δ": [0.24, 0.24, 0.24], "X": [0.44, 0.44, 0.44]}, "r2SCAN_splitting_of_top_two_valence_bands_eV": 0.0, "structure_before_relaxing": {"cell_A": [[3.995, 0.0, 0.0], [0.0, 5.65, 0.0], [0.0, 0.0, 3.995]], "symbols": ["Ge", "Ge", "Ge", "Ge"], "positions_A": [[0.0, 0.0, 0.999], [0.0, 1.412, 2.996], [1.998, 2.825, 2.996], [1.998, 4.238, 0.999]]}, "structure_after_relaxing": {"cell_A": [[3.995, 0.0, 0.0], [0.0, 5.65, 0.0], [0.0, 0.0, 3.995]], "symbols": ["Ge", "Ge", "Ge", "Ge"], "positions_A": [[0.0, 0.0, 0.999], [0.0, 1.412, 2.996], [1.998, 2.825, 2.996], [1.998, 4.238, 0.999]]}}, "second_layer": {"material": "Ge0.875Sn0.125", "cell": "one special quasirandom structure of 32 atoms", "unstrained_a_by_Vegards_law_A": 5.761, "mean_strain_in_plane_percent": -1.93, "strain_along_growth_axis_percent": 1.19, "mean_tensile_stress_in_plane_GPa": -3.3, "mean_bond_lengths_A": {"Ge–Ge": 2.443, "Ge–Sn": 2.57, "Sn–Sn": 2.685}, "band_gap_eV": {"HSE06": 0.369, "HSE06 with spin–orbit coupling": 0.266}, "HSE06_valleys_above_conduction_edge_eV": {"L": [0.38, 0.35, 0.02, 0.0], "Γ": [0.11], "Δ": [0.5, 0.49, 0.23], "X": [0.64, 0.57, 0.28]}, "splitting_of_top_two_valence_bands_from_its_parents_under_this_strain_eV": 0.128, "small_cells_own_highest_level_above_the_valence_edge_eV": 0.014, "structure_before_relaxing": {"cell_A": [[7.99, 0.0, 0.0], [0.0, 11.3, 0.0], [0.0, 0.0, 8.243]], "symbols": ["Ge", "Ge", "Ge", "Ge", "Ge", "Ge", "Ge", "Sn", "Ge", "Ge", "Ge", "Ge", "Ge", "Sn", "Ge", "Sn", "Ge", "Ge", "Ge", "Ge", "Ge", "Ge", "Ge", "Ge", "Ge", "Ge", "Ge", "Ge", "Ge", "Ge", "Sn", "Ge"], "positions_A": [[0.0, 0.0, 1.03], [0.0, 1.412, 3.091], [1.998, 2.825, 3.091], [1.998, 4.238, 1.03], [0.0, 0.0, 5.152], [0.0, 1.412, 7.213], [1.998, 2.825, 7.213], [1.998, 4.238, 5.152], [0.0, 5.65, 1.03], [0.0, 7.062, 3.091], [1.998, 8.475, 3.091], [1.998, 9.888, 1.03], [0.0, 5.65, 5.152], [0.0, 7.062, 7.213], [1.998, 8.475, 7.213], [1.998, 9.888, 5.152], [3.995, 0.0, 1.03], [3.995, 1.412, 3.091], [5.993, 2.825, 3.091], [5.993, 4.238, 1.03], [3.995, 0.0, 5.152], [3.995, 1.412, 7.213], [5.993, 2.825, 7.213], [5.993, 4.238, 5.152], [3.995, 5.65, 1.03], [3.995, 7.062, 3.091], [5.993, 8.475, 3.091], [5.993, 9.888, 1.03], [3.995, 5.65, 5.152], [3.995, 7.062, 7.213], [5.993, 8.475, 7.213], [5.993, 9.888, 5.152]]}, "structure_after_relaxing": {"cell_A": [[7.99, 0.0, 0.0], [0.0, 11.3, 0.0], [0.0, 0.0, 8.244]], "symbols": ["Ge", "Ge", "Ge", "Ge", "Ge", "Ge", "Ge", "Sn", "Ge", "Ge", "Ge", "Ge", "Ge", "Sn", "Ge", "Sn", "Ge", "Ge", "Ge", "Ge", "Ge", "Ge", "Ge", "Ge", "Ge", "Ge", "Ge", "Ge", "Ge", "Ge", "Sn", "Ge"], "positions_A": [[0.002, 0.013, 1.051], [-0.015, 1.428, 3.063], [2.012, 2.745, 3.003], [2.014, 4.179, 1.064], [-0.061, 0.112, 5.135], [-0.033, 1.401, 7.245], [1.994, 2.762, 7.307], [2.008, 4.175, 5.128], [-0.006, 5.535, 1.132], [-0.033, 7.049, 3.049], [1.997, 8.408, 3.004], [2.018, 9.892, 1.053], [-0.081, 5.642, 5.033], [0.049, 6.96, 7.238], [2.089, 8.476, 7.315], [2.011, 9.878, 5.145], [4.002, 0.032, 1.064], [4.007, 1.42, 3.063], [5.971, 2.836, 3.078], [5.975, 4.194, 1.05], [4.055, 0.133, 5.123], [4.024, 1.404, 7.245], [5.991, 2.86, 7.23], [5.967, 4.214, 5.135], [4.002, 5.615, 1.049], [4.023, 7.052, 3.063], [5.989, 8.513, 3.069], [5.985, 9.971, 1.133], [4.057, 5.72, 5.143], [3.965, 6.982, 7.25], [5.923, 8.611, 7.213], [5.98, 9.991, 5.034]]}}, "superlattice_before_relaxing": {"cell_A": [[7.99, 0.0, 0.0], [0.0, 11.3, 0.0], [0.0, 0.0, 32.469]], "symbols": ["Ge", "Ge", "Ge", "Ge", "Ge", "Ge", "Ge", "Ge", "Ge", "Ge", "Ge", "Ge", "Ge", "Ge", "Ge", "Ge", "Ge", "Ge", "Ge", "Ge", "Ge", "Ge", "Ge", "Ge", "Ge", "Ge", "Ge", "Ge", "Ge", "Ge", "Ge", "Ge", "Ge", "Ge", "Ge", "Ge", "Ge", "Ge", "Ge", "Ge", "Ge", "Ge", "Ge", "Ge", "Ge", "Ge", "Ge", "Ge", "Ge", "Ge", "Ge", "Ge", "Ge", "Ge", "Ge", "Ge", "Ge", "Ge", "Ge", "Ge", "Ge", "Ge", "Ge", "Ge", "Ge", "Ge", "Ge", "Ge", "Ge", "Ge", "Ge", "Sn", "Ge", "Ge", "Ge", "Ge", "Ge", "Sn", "Ge", "Sn", "Ge", "Ge", "Ge", "Ge", "Ge", "Ge", "Ge", "Ge", "Ge", "Ge", "Ge", "Ge", "Ge", "Ge", "Sn", "Ge", "Ge", "Ge", "Ge", "Ge", "Ge", "Ge", "Ge", "Sn", "Ge", "Ge", "Ge", "Ge", "Ge", "Sn", "Ge", "Sn", "Ge", "Ge", "Ge", "Ge", "Ge", "Ge", "Ge", "Ge", "Ge", "Ge", "Ge", "Ge", "Ge", "Ge", "Sn", "Ge"], "positions_A": [[7.99, 0.0, 0.999], [7.99, 1.412, 2.996], [1.998, 2.825, 2.996], [1.998, 4.238, 0.999], [7.99, 0.0, 4.994], [7.99, 1.412, 6.992], [1.998, 2.825, 6.992], [1.998, 4.238, 4.994], [7.99, 0.0, 8.989], [7.99, 1.412, 10.987], [1.998, 2.825, 10.987], [1.998, 4.238, 8.989], [7.99, 0.0, 12.984], [7.99, 1.412, 14.982], [1.998, 2.825, 14.982], [1.998, 4.238, 12.984], [7.99, 5.65, 0.999], [7.99, 7.062, 2.996], [1.998, 8.475, 2.996], [1.998, 9.888, 0.999], [7.99, 5.65, 4.994], [7.99, 7.062, 6.992], [1.998, 8.475, 6.992], [1.998, 9.888, 4.994], [7.99, 5.65, 8.989], [7.99, 7.062, 10.987], [1.998, 8.475, 10.987], [1.998, 9.888, 8.989], [7.99, 5.65, 12.984], [7.99, 7.062, 14.982], [1.998, 8.475, 14.982], [1.998, 9.888, 12.984], [3.995, 0.0, 0.999], [3.995, 1.412, 2.996], [5.993, 2.825, 2.996], [5.993, 4.238, 0.999], [3.995, 0.0, 4.994], [3.995, 1.412, 6.992], [5.993, 2.825, 6.992], [5.993, 4.238, 4.994], [3.995, 0.0, 8.989], [3.995, 1.412, 10.987], [5.993, 2.825, 10.987], [5.993, 4.238, 8.989], [3.995, 0.0, 12.984], [3.995, 1.412, 14.982], [5.993, 2.825, 14.982], [5.993, 4.238, 12.984], [3.995, 5.65, 0.999], [3.995, 7.062, 2.996], [5.993, 8.475, 2.996], [5.993, 9.888, 0.999], [3.995, 5.65, 4.994], [3.995, 7.062, 6.992], [5.993, 8.475, 6.992], [5.993, 9.888, 4.994], [3.995, 5.65, 8.989], [3.995, 7.062, 10.987], [5.993, 8.475, 10.987], [5.993, 9.888, 8.989], [3.995, 5.65, 12.984], [3.995, 7.062, 14.982], [5.993, 8.475, 14.982], [5.993, 9.888, 12.984], [0.002, 0.013, 17.031], [7.975, 1.428, 19.043], [2.012, 2.745, 18.983], [2.014, 4.179, 17.044], [7.929, 0.112, 21.116], [7.957, 1.401, 23.226], [1.994, 2.762, 23.287], [2.008, 4.175, 21.108], [7.984, 5.535, 17.113], [7.958, 7.049, 19.029], [1.997, 8.408, 18.985], [2.018, 9.892, 17.033], [7.91, 5.642, 21.014], [0.049, 6.96, 23.219], [2.089, 8.476, 23.296], [2.011, 9.878, 21.125], [4.002, 0.032, 17.045], [4.007, 1.42, 19.043], [5.971, 2.836, 19.058], [5.975, 4.194, 17.03], [4.055, 0.133, 21.104], [4.024, 1.404, 23.226], [5.991, 2.86, 23.21], [5.967, 4.214, 21.115], [4.002, 5.615, 17.029], [4.023, 7.052, 19.044], [5.989, 8.513, 19.049], [5.985, 9.971, 17.114], [4.057, 5.72, 21.124], [3.965, 6.982, 23.231], [5.923, 8.611, 23.194], [5.98, 9.991, 21.014], [0.002, 0.013, 25.275], [7.975, 1.428, 27.288], [2.012, 2.745, 27.227], [2.014, 4.179, 25.288], [7.929, 0.112, 29.36], [7.957, 1.401, 31.47], [1.994, 2.762, 31.531], [2.008, 4.175, 29.352], [7.984, 5.535, 25.357], [7.958, 7.049, 27.273], [1.997, 8.408, 27.229], [2.018, 9.892, 25.278], [7.91, 5.642, 29.258], [0.049, 6.96, 31.463], [2.089, 8.476, 31.54], [2.011, 9.878, 29.369], [4.002, 0.032, 25.289], [4.007, 1.42, 27.287], [5.971, 2.836, 27.302], [5.975, 4.194, 25.274], [4.055, 0.133, 29.348], [4.024, 1.404, 31.47], [5.991, 2.86, 31.454], [5.967, 4.214, 29.359], [4.002, 5.615, 25.273], [4.023, 7.052, 27.288], [5.989, 8.513, 27.293], [5.985, 9.971, 25.358], [4.057, 5.72, 29.368], [3.965, 6.982, 31.475], [5.923, 8.611, 31.438], [5.98, 9.991, 29.259]]}, "superlattice_after_relaxing": {"cell_A": [[7.99, 0.0, 0.0], [0.0, 11.3, 0.0], [0.0, 0.0, 32.469]], "symbols": ["Ge", "Ge", "Ge", "Ge", "Ge", "Ge", "Ge", "Ge", "Ge", "Ge", "Ge", "Ge", "Ge", "Ge", "Ge", "Ge", "Ge", "Ge", "Ge", "Ge", "Ge", "Ge", "Ge", "Ge", "Ge", "Ge", "Ge", "Ge", "Ge", "Ge", "Ge", "Ge", "Ge", "Ge", "Ge", "Ge", "Ge", "Ge", "Ge", "Ge", "Ge", "Ge", "Ge", "Ge", "Ge", "Ge", "Ge", "Ge", "Ge", "Ge", "Ge", "Ge", "Ge", "Ge", "Ge", "Ge", "Ge", "Ge", "Ge", "Ge", "Ge", "Ge", "Ge", "Ge", "Ge", "Ge", "Ge", "Ge", "Ge", "Ge", "Ge", "Sn", "Ge", "Ge", "Ge", "Ge", "Ge", "Sn", "Ge", "Sn", "Ge", "Ge", "Ge", "Ge", "Ge", "Ge", "Ge", "Ge", "Ge", "Ge", "Ge", "Ge", "Ge", "Ge", "Sn", "Ge", "Ge", "Ge", "Ge", "Ge", "Ge", "Ge", "Ge", "Sn", "Ge", "Ge", "Ge", "Ge", "Ge", "Sn", "Ge", "Sn", "Ge", "Ge", "Ge", "Ge", "Ge", "Ge", "Ge", "Ge", "Ge", "Ge", "Ge", "Ge", "Ge", "Ge", "Sn", "Ge"], "positions_A": [[8.004, 0.027, 0.993], [8.011, 1.414, 3.014], [2.01, 2.822, 3.077], [2.018, 4.162, 1.051], [7.992, -0.018, 5.007], [7.993, 1.401, 7.009], [2.001, 2.815, 7.022], [1.999, 4.254, 5.045], [7.992, -0.007, 9.018], [7.99, 1.403, 11.021], [1.999, 2.811, 11.014], [2.0, 4.222, 9.021], [7.991, -0.005, 13.027], [7.996, 1.404, 15.036], [1.996, 2.832, 15.007], [1.997, 4.225, 13.004], [7.997, 5.53, 1.11], [8.002, 7.048, 3.025], [2.002, 8.478, 3.009], [2.022, 9.908, 1.017], [7.99, 5.66, 5.038], [7.99, 7.053, 7.041], [1.999, 8.46, 7.026], [1.997, 9.866, 5.025], [7.992, 5.633, 9.028], [7.989, 7.05, 11.02], [1.998, 8.463, 11.015], [2.0, 9.878, 9.019], [7.99, 5.635, 13.013], [7.993, 7.055, 15.001], [1.993, 8.476, 15.007], [1.997, 9.88, 13.009], [3.992, 0.062, 1.027], [3.982, 1.412, 3.057], [5.987, 2.794, 3.022], [5.975, 4.191, 1.016], [4.0, -0.033, 5.028], [3.999, 1.399, 7.016], [5.995, 2.817, 7.009], [6.0, 4.235, 5.007], [3.997, -0.007, 9.022], [3.996, 1.402, 11.022], [5.992, 2.815, 11.022], [5.994, 4.222, 9.018], [3.992, -0.006, 13.023], [3.984, 1.402, 15.028], [5.989, 2.805, 15.028], [5.991, 4.222, 13.027], [3.99, 5.613, 0.988], [3.991, 7.051, 2.985], [5.996, 8.456, 3.035], [5.983, 9.991, 1.141], [4.003, 5.652, 5.006], [4.002, 7.053, 7.018], [5.997, 8.465, 7.042], [6.0, 9.859, 5.039], [3.998, 5.636, 9.018], [3.998, 7.05, 11.022], [5.993, 8.468, 11.021], [5.994, 9.882, 9.029], [3.993, 5.638, 13.026], [3.988, 7.057, 15.027], [5.992, 8.455, 14.996], [5.991, 9.883, 13.015], [-0.015, -0.016, 17.04], [7.96, 1.429, 19.025], [2.002, 2.753, 18.896], [1.993, 4.26, 16.991], [7.93, 0.133, 21.101], [7.957, 1.413, 23.208], [1.992, 2.775, 23.256], [2.012, 4.157, 21.054], [7.972, 5.658, 17.0], [7.948, 7.065, 18.998], [1.994, 8.406, 18.972], [1.99, 9.872, 17.016], [7.913, 5.63, 20.963], [0.05, 6.965, 23.164], [2.088, 8.487, 23.262], [2.012, 9.898, 21.096], [4.003, -0.031, 17.017], [4.017, 1.423, 18.981], [5.977, 2.865, 19.032], [5.991, 4.239, 17.012], [4.047, 0.168, 21.068], [4.022, 1.418, 23.2], [5.991, 2.868, 23.19], [5.963, 4.215, 21.1], [4.007, 5.654, 17.04], [4.028, 7.063, 19.054], [5.986, 8.532, 19.013], [5.992, 9.868, 16.979], [4.052, 5.718, 21.112], [3.964, 6.992, 23.205], [5.923, 8.624, 23.139], [5.973, 10.025, 20.967], [-0.0, 0.02, 25.247], [7.977, 1.437, 27.253], [2.011, 2.762, 27.199], [2.012, 4.198, 25.255], [7.929, 0.117, 29.319], [7.951, 1.408, 31.418], [1.995, 2.756, 31.51], [2.008, 4.186, 29.335], [7.98, 5.554, 25.317], [7.959, 7.061, 27.24], [1.998, 8.42, 27.2], [2.015, 9.9, 25.246], [7.909, 5.656, 29.228], [0.041, 6.966, 31.443], [2.091, 8.472, 31.519], [2.01, 9.88, 29.348], [4.002, 0.037, 25.254], [4.004, 1.429, 27.251], [5.972, 2.844, 27.269], [5.975, 4.206, 25.246], [4.053, 0.138, 29.311], [4.034, 1.414, 31.425], [5.994, 2.879, 31.409], [5.968, 4.226, 29.318], [4.003, 5.628, 25.243], [4.021, 7.061, 27.253], [5.988, 8.52, 27.262], [5.985, 9.972, 25.318], [4.059, 5.732, 29.327], [3.974, 6.989, 31.43], [5.922, 8.639, 31.431], [5.979, 9.996, 29.23]]}, "run_times": ["r²SCAN+rVV10 relaxation of a strained layer in VASP, 2 runs (4 to 32 atoms): 65 to 2,469 s each on 16 vCPUs (AMD EPYC, Intel Xeon).", "r²SCAN and HSE06 levels of a strained layer in VASP, 2 runs (4 to 32 atoms): 246 to 4,764 s each on 16 vCPUs (AMD EPYC, Intel Xeon).", "r²SCAN levels of a strained layer, without and with spin–orbit coupling, in VASP, 2 runs (4 to 32 atoms): 62 to 1,335 s each on 16 vCPUs (AMD EPYC, Intel Xeon).", "r²SCAN relaxation of the superlattice in VASP (128 atoms): 3,410 s on 60 vCPUs (AMD EPYC)."]}